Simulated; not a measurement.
{"formula": "C24H30S2Se4", "space_group": "P-1", "property": "effective masses", "method": {"name": "r²SCAN+rVV10 without spin–orbit coupling or phonons, as the bare bands' conductivity masses, averaged over each edge's carriers at 300 K", "program": "The DFT code and BoltzTraP2 26.3.1", "known_error": "We have no test on crystals of molecules or on bands as narrow as its electrons', whose masses depend strongly on the functional, and whose real carriers often hop as small polarons."}, "notes": ["A carrier's mass is the harmonic mean over directions.", "The distance to the next band is the least at one k-point, among the states within 0.1 eV of the edge.", "A density-of-states mass gives the effective density of states at 300 K, and can lie under the conductivity mass where a band isn't parabolic.", "Values are capped at 50 mₑ. A heavier mass is only rough, and the interpolation's noise can make it far too light.", "Coordinates of k are in the reciprocal axes of the conventional cell."], "caution": "The crystal's structure or ground state is in some doubt; see the notes after the results.", "structure": {"cell": {"a": 8.002, "b": 8.756, "c": 9.428, "alpha": 71.18, "beta": 71.12, "gamma": 86.2}, "sites": [["C", "2i", 0.0073, 0.4082, 0.2062], ["C", "2i", 0.0543, 0.2901, 0.4706], ["C", "2i", 0.0509, 0.4991, 0.05], ["C", "2i", 0.0963, 0.3969, 0.3181], ["C", "2i", 0.138, 0.2054, 0.7238], ["C", "2i", 0.163, 0.3081, 0.5565], ["C", "2i", 0.2256, 0.1274, 0.9694], ["C", "2i", 0.2696, 0.2367, 0.7983], ["C", "2i", 0.2899, 0.4296, 0.4673], ["C", "2i", 0.2971, 0.0431, 0.226], ["C", "2i", 0.3479, 0.1533, 0.0548], ["C", "2i", 0.4156, 0.0714, 0.3138], ["H", "2i", 0.0037, 0.2206, 0.7967], ["H", "2i", 0.0525, 0.801, 0.4798], ["H", "2i", 0.0891, 0.1465, 0.0346], ["H", "2i", 0.1403, 0.078, 0.7293], ["H", "2i", 0.1595, 0.0632, 0.2869], ["H", "2i", 0.2272, 0.0006, 0.973], ["H", "2i", 0.2681, 0.3634, 0.7941], ["H", "2i", 0.3008, 0.9166, 0.2286], ["H", "2i", 0.3457, 0.2797, 0.0521], ["H", "2i", 0.3749, 0.9953, 0.4375], ["H", "2i", 0.3871, 0.4738, 0.5027], ["H", "2i", 0.4044, 0.2169, 0.73], ["H", "2i", 0.4115, 0.1968, 0.3129], ["H", "2i", 0.4849, 0.1336, -0.0084], ["H", "2i", 0.4474, 0.9547, 0.7411], ["Se", "2i", 0.2077, 0.7216, 0.7055], ["Se", "2i", 0.2599, 0.638, 0.9502], ["S", "2i", 0.2764, 0.5217, 0.2815]], "relaxed_in": "r²SCAN+rVV10", "starting_structure": "a measured one from the Crystallography Open Database"}, "values": {"electron_mass_mₑ": 34, "electron_masses_by_direction_mₑ": {"at 11° from c": 19, "at 14° from the normal to the bc plane": 37, "at 15° from b": "over 50"}, "electron_density_of_states_mass_mₑ": 11, "effective_density_of_conduction_states_at_300_K_per_cm3": 8.8e+20, "conduction_bottom_at": "zone-boundary point k = (0, 0, 0.5)", "distance_to_the_next_conduction_band_eV": 0.17, "hole_mass_mₑ": 1.6, "hole_masses_by_direction_mₑ": {"at 10° from [101]": 0.92, "at 19° from [10−1]": 1.8, "at 6° from b": 4.9}, "hole_density_of_states_mass_mₑ": 1.8, "effective_density_of_valence_states_at_300_K_per_cm3": 5.9e+19, "valence_top_at": "zone-boundary point k = (0.5, −0.5, 0)", "distance_to_the_next_valence_band_eV": 1.16}, "ground_state": {"method": "r²SCAN+rVV10", "program": "dft", "energy_above_hull_meV_per_atom": 127, "magnetic_order": "none"}, "notes_on_the_results": {"notes": ["Electrons, whose edge lies at the zone-boundary point k = (0, 0, 0.5): 19.4 mₑ at 11° from c, 36.6 at 14° from the normal to the bc plane and 120 at 15° from b, with a harmonic mean of 34.4. Their density-of-states mass, with all bands and valleys, is 10.7 mₑ. At the edge's own wavevector, the next band lies 0.20 eV higher. Among the states within 0.1 eV of the edge, that vertical distance falls to about 0.17 eV.", "The remaining notes are on the crystal's structure and ground state.", "In our tests on crystals of molecules, so narrow a gap in r²SCAN+rVV10 was typically 25 to 40% narrower than HSE06's, which may itself be too narrow."]}, "run_times": {"this_property": ["r²SCAN+rVV10 single point with band energies, 5 runs (60 atoms, 18 k-points): from 10 s (bands at 50 k-points) to 60 s (bands at 320 k-points) on 16 vCPUs, summing to 2.7 min.", "BoltzTraP2, band interpolation and Boltzmann transport (60 atoms, 4 bands, 489 irreducible k-points): 3 s on 4 vCPUs (AMD EPYC).", "Together these used 43 vCPU-minutes."]}}